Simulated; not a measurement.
{"formula": "Y7SbS5", "space_group": "Cmcm", "property": "orbital make-up of the electronic states", "method": {"name": "r²SCAN, with Löwdin's projections of the states", "program": "our DFT code", "known_error": "In our tests on 61 crystals, our DFT code and VASP agreed within 0.05 eV on a centre and 1 point on a share nine times in ten, but another choice of orbitals often changes a share by 10 to 60% of itself, and typically moves a centre by 0.1 eV, or by 0.3 for an early metal's d and 0.7 for a metal's p."}, "notes": ["Our DFT code projects the states on free atoms' orbitals, made orthogonal by Löwdin's method, and our own script averages over energy, so counts and shares are approximate.", "A shell's centre is the mean energy of the middle 80% of its filled states, over all its element's atoms, and its marks are the means around their 10% and 90% points. Its count includes its share of the bonds, so a formally empty shell has one too.", "Energies are from the Fermi level, and states are counted down to −17 eV. A shell may have gaps between its marks, so its centre is a mean and needn't be a level. Weight in a distant band can pull a mark far out, and the centre too.", "Densities of states are of both spins, and are converged to about 5%, except beside narrow peaks and in dips. Those at the Fermi level are averaged over about 0.1 eV, so beside a steep edge they take in its tail.", "The rest of the states lies in shells that aren't named, such as most elements' outer s, or in no orbital, as between the atoms. Most metals' empty p shells aren't projected on, so their neighbours' counts and shares take in part of that weight.", "The d shell of Y is wide enough to take in part of the neighbours' states, so its weight in the filled states and at the Fermi level can be too high.", "These states are calculated without spin–orbit coupling, which would split Sb 5p."], "structure": {"cell": {"a": 3.981, "b": 12.915, "c": 23.277}, "sites": [["Y", "4c", 0, 0.4771, 0.25], ["Y", "8f", 0, 0.0969, 0.6136], ["Y", "8f", 0, 0.1759, 0.1729], ["Y", "8f", 0, 0.3623, 0.5366], ["Sb", "4c", 0, 0.7994, 0.25], ["S", "4a", 0, 0, 0], ["S", "8f", 0, 0.2739, 0.0701], ["S", "8f", 0, 0.4575, 0.6399]], "relaxed_in": "r²SCAN", "starting_structure": "a calculated one from the Alexandria database"}, "values": {"filled_shells": {"Y 4d": {"electrons_per_atom": 2.2, "centre_eV": null, "lower_mark_eV": null, "upper_mark_eV": -0.3}, "Sb 5s": {"electrons_per_atom": 1.5, "centre_eV": -9.94, "lower_mark_eV": -10.2, "upper_mark_eV": -9.0}, "Sb 5p": {"electrons_per_atom": 3.8, "centre_eV": -3.17, "lower_mark_eV": -4.1, "upper_mark_eV": -2.0}, "S 3p": {"electrons_per_atom": 4.6, "centre_eV": -5.39, "lower_mark_eV": -6.4, "upper_mark_eV": -4.5}}, "states_at_the_fermi_level_per_eV_per_atom": 0.57, "mean_states_per_eV_per_atom_in_ranges_from_the_fermi_level": {"−1.5 to 0 eV": 0.4, "−0.3 to 0 eV": 0.54, "0 to 0.3 eV": 0.46, "0 to 1.5 eV": 0.54}, "shares_at_the_fermi_level_percent": {"Y 4d": 84, "S 3p": 5, "Sb 5p": 1, "the rest": 10}, "states_at_the_fermi_level_per_eV_per_atom_of_its_element": {"Y 4d": 0.89, "Sb 5s": 0.011, "Sb 5p": 0.08, "S 3p": 0.075}}, "ground_state": {"method": "r²SCAN", "program": "our DFT code", "energy_above_hull_meV_per_atom": 4, "magnetic_order": "none"}, "notes_on_the_results": {"notes": ["Part of Y 4d lies far down, among the s bands, which pull its lower mark down to −9.9 eV, and can pull its centre too, which comes out at −3.18 eV, so neither is given as a value.", "Within 1.5 eV of the Fermi level the density of states, per eV and atom and averaged over about 0.1 eV, is highest (0.86) at +1.40 eV. Within 1.5 eV of the Fermi level it is lowest (0.20) at the lower end of that range."]}, "run_times": {"this_property": ["Our DFT code, r²SCAN single point with density of states (26 atoms, 243 k-points, 867-point k-mesh for the density of states): 2.3 min on 16 vCPUs (AMD EPYC)."]}}